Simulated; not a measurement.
{"material": "amorphous Ta₈₁Pb₁₉ oxide", "family": "optical oxide films and glasses", "design": {"base": "Ta", "second": "Pb", "second_percent": 19, "third": null, "third_percent": 0, "fourth": null, "fourth_percent": 0}, "nominal_atomic_percent": {"O": 68.9, "Pb": 5.91, "Ta": 25.19}, "method": "One cell of this glass, which learned potentials quenched from the melt and DFT then relaxed. One cell's values scatter about the glass's. Springs kept the hot anions from pairing. So fast a quench leaves more disorder than a real glass has, and the composition may really crystallise or unmix. VASP then calculated the cells in r²SCAN+rVV10 at one k-point, without spin. A cell counts as relaxed if no force is over 0.15 eV/Å. A learned potential proposes how the ions follow a strain or a field, and directions in which it slides are pinned. That can leave one cell's modulus a fifth too high. The moduli are Voigt's averages, an upper bound. Neighbours are counted within 1.32 times the cation's usual distance to its three nearest anions, and their means are over the cations. The mean bond length averages each kind of bond's median. The formation energy is from the elements' crystals and molecules, whose runs had their own cutoff and k-meshes, with no correction. The electrons' responses are plain r²SCAN's. The spectrum is of independent electrons on a finer mesh, with the empty bands raised by HSE06's shift. Tauc's line is fitted where α is 30,000 to 200,000 per cm, and no gap is given where it ends well below the cells' lowest transitions. The index is at 633 nm, from ε∞ in a finite field, with that spectrum's dispersion.", "check_against_measurements": {"summary": "Against measurements on dense films and bulk glasses of oxides and oxynitrides, this method's mean error, and its root-mean-square error in a change, were: density 1% low and 5% (45 cases); Young's modulus 18% low and 21% (29 cases); index 1% high and 3% (34 cases); dielectric constant κ 3% low and 37% (76 cases); Tauc gap 13% low and 23% (31 cases, and 1 with no value). Over amorphous materials of all sorts, they were 1% high and 2% for 50 bond lengths, and 1% high and 13% for 53 coordination numbers. No formation energy or thermal conductivity was compared.", "properties": {"density": {"bar": "met", "least_change_taken_as_resolved": "12%"}, "Young's modulus": {"bar": "missed, with an error in a change of 21% (23% among films), against a bar of 11% and 64% for predicting no change", "least_change_taken_as_resolved": "26%"}, "refractive index": {"bar": "missed, with an error in a change of 4.1% among films, against a bar of 3.5% and 19% for predicting no change", "least_change_taken_as_resolved": "7%"}, "dielectric constant κ": {"bar": "missed, with an error in a change of 37% (45% among films), against a bar of 15% and 90% for predicting no change", "least_change_taken_as_resolved": "57%"}, "Tauc gap": {"bar": "missed, with an error in a change of 23%, against a bar of 9% and 39% for predicting no change", "least_change_taken_as_resolved": "26%"}, "mean bond length": {"bar": "missed, with an error in a change of 2.7% among films, against a bar of 2% and 22% for predicting no change", "least_change_taken_as_resolved": "4%"}, "mean coordination number": {"bar": "missed, with an error in a change of 13% (15% among films), against a bar of 10% and 69% for predicting no change", "least_change_taken_as_resolved": "17%"}}}, "atoms_in_the_cell": {"O": 71, "Pb": 6, "Ta": 26}, "density_g_per_cm3": 7.627, "youngs_modulus_gpa": 59.233, "mean_coordination": 5.75, "mean_bond_length_angstrom": 2.103, "formation_energy_ev_per_atom": -2.835, "static_dielectric_constant": 19.173, "refractive_index": 2.102, "tauc_gap_ev": 4.513, "bulk_modulus_gpa": 50.483, "shear_modulus_gpa": 22.704, "electronic_dielectric_constant": 4.228, "hse06_gap_between_levels_at_gamma_ev": 4.427, "failures": [], "structure_from_the_learned_potential": {"cubic_cell_side_angstrom": 11.842, "positions_angstrom": {"O": [[10.913, 5.553, 6.926], [0.61, 7.152, 8.594], [8.398, 4.61, 5.852], [4.799, 6.446, 8.25], [9.188, 7.465, 7.712], [6.496, 8.566, 3.038], [4.93, 3.275, 10.325], [5.067, 3.335, 2.49], [7.56, 11.001, 6.69], [2.698, 0.953, 10.074], [5.781, 6.253, 1.701], [4.636, 1.674, 7.339], [11.663, 0.13, 4.03], [3.153, 7.308, 6.381], [6.851, 2.193, 6.183], [11.613, 5.272, 4.104], [9.765, 7.088, 4.522], [8.386, 3.559, 9.745], [7.277, 8.098, 0.387], [9.645, 2.168, 7.328], [9.625, 6.052, 0.357], [5.444, 8.627, 5.871], [8.174, 10.723, 3.125], [7.486, 4.627, 0.071], [6.982, 1.791, 11.527], [10.084, 3.106, 0.254], [7.045, 1.248, 8.759], [2.949, 10.652, 2.059], [0.951, 2.643, 5.676], [3.806, 5.997, 3.355], [0.743, 2.161, 11.41], [3.434, 9.244, 8.369], [5.273, 4.603, 5.215], [3.947, 10.432, 10.838], [0.994, 0.626, 1.631], [5.13, 11.222, 8.463], [9.003, 1.042, 4.811], [10.206, 9.85, 4.415], [10.832, 11.476, 9.224], [6.454, 8.501, 8.348], [9.982, 0.752, 2.031], [2.133, 5.024, 4.965], [9.524, 8.605, 2.023], [4.346, 8.601, 1.154], [11.613, 7.239, 2.086], [10.283, 3.403, 4.837], [0.444, 6.774, 11.423], [10.984, 0.343, 11.489], [11.729, 2.911, 2.537], [8.688, 10.671, 0.337], [2.459, 0.059, 4.453], [2.654, 5.122, 9.824], [2.349, 3.359, 3.064], [5.069, 5.999, 10.849], [0.496, 1.728, 8.562], [10.002, 7.637, 10.086], [4.446, 0.732, 0.85], [3.896, 2.54, 5.136], [10.577, 5.016, 9.76], [2.643, 11.822, 7.335], [5.089, 11.681, 5.623], [6.124, 3.997, 8.252], [6.165, 10.621, 1.274], [1.408, 10.75, 9.665], [0.734, 7.74, 4.667], [7.606, 6.595, 10.093], [11.096, 9.369, 11.577], [0.42, 9.686, 2.813], [3.444, 8.32, 3.804], [8.632, 9.856, 9.654], [3.645, 4.065, 7.606]], "Pb": [[1.281, 3.884, 7.665], [6.45, 1.387, 1.804], [3.195, 2.482, 0.046], [7.592, 9.104, 5.321], [2.186, 7.421, 10.212], [11.18, 0.447, 7.069]], "Ta": [[10.091, 5.372, 5.281], [4.876, 7.689, 2.642], [3.518, 0.751, 5.84], [9.999, 10.621, 10.792], [8.764, 2.676, 5.862], [4.018, 4.063, 3.748], [9.32, 4.469, 11.144], [1.372, 11.269, 2.991], [4.394, 4.904, 9.295], [6.607, 6.295, 11.838], [9.804, 11.661, 3.672], [8.115, 8.108, 9.123], [4.347, 10.661, 0.795], [6.255, 0.281, 7.276], [6.764, 2.638, 9.942], [3.236, 11.088, 9.109], [0.66, 0.69, 10.083], [0.762, 3.649, 4.129], [10.855, 7.502, 0.377], [2.46, 6.953, 4.741], [7.832, 9.499, 1.617], [10.749, 6.574, 8.688], [4.688, 8.154, 7.456], [5.241, 3.41, 6.672], [11.032, 8.314, 3.574], [11.332, 1.807, 1.09]]}}, "structure_relaxed_by_dft": {"cubic_cell_side_angstrom": 11.554, "positions_angstrom": {"O": [[10.724, 5.763, 6.845], [0.426, 7.55, 8.578], [8.287, 4.359, 5.571], [4.77, 6.365, 7.976], [8.781, 7.593, 7.851], [6.404, 8.382, 3.033], [4.686, 3.24, 10.083], [5.036, 3.335, 2.081], [7.488, 10.779, 6.359], [2.684, 1.002, 9.621], [5.728, 6.1, 1.818], [4.323, 1.597, 7.015], [0.024, 0.415, 3.953], [3.011, 7.245, 6.31], [6.737, 2.069, 6.017], [11.14, 5.039, 3.804], [9.454, 6.935, 4.525], [8.14, 3.198, 9.48], [7.114, 7.975, 11.524], [9.267, 1.695, 7.345], [9.273, 5.848, 0.516], [5.348, 8.392, 5.761], [8.073, 10.511, 3.014], [7.089, 4.31, 0.071], [6.616, 1.507, 11.284], [9.776, 3.104, 0.169], [6.366, 0.994, 8.531], [2.479, 10.095, 1.402], [1.611, 2.213, 5.351], [3.638, 5.932, 3.368], [0.698, 2.25, 10.967], [3.045, 8.892, 8.349], [5.324, 4.581, 4.995], [4.25, 10.409, 10.359], [1.193, 0.905, 1.537], [4.86, 10.4, 7.671], [8.961, 1.099, 4.549], [9.922, 9.662, 4.623], [10.756, 10.92, 8.994], [6.128, 8.358, 8.596], [9.765, 0.756, 1.88], [1.779, 4.985, 5.001], [9.211, 8.151, 2.116], [4.336, 8.37, 1.1], [0.063, 7.212, 2.198], [10.58, 3.243, 5.393], [0.399, 6.221, 11.229], [10.892, 0.205, 11.228], [11.425, 2.881, 2.48], [8.783, 10.225, 0.44], [2.59, 11.353, 4.004], [2.463, 5.142, 9.373], [2.358, 3.487, 2.938], [4.857, 5.922, 10.614], [0.394, 1.595, 8.186], [9.727, 7.806, 10.202], [4.193, 0.657, 1.118], [4.102, 2.483, 4.709], [10.2, 5.077, 9.443], [2.406, 11.405, 6.962], [4.876, 11.541, 5.208], [5.96, 3.862, 8.035], [6.069, 10.379, 1.197], [1.527, 10.421, 9.633], [0.619, 7.765, 4.713], [7.647, 6.081, 9.93], [11.313, 8.98, 11.536], [11.328, 9.873, 2.599], [3.263, 8.273, 3.718], [8.377, 9.818, 9.55], [3.53, 4.028, 7.264]], "Pb": [[1.202, 3.836, 7.567], [6.365, 1.262, 1.895], [3.101, 2.537, 0.28], [7.598, 8.692, 5.434], [2.02, 7.545, 10.2], [10.861, 0.03, 6.863]], "Ta": [[9.937, 5.235, 5.236], [4.746, 7.568, 2.692], [3.125, 0.867, 5.504], [10.049, 10.045, 10.577], [8.693, 2.436, 5.835], [4.14, 4.005, 3.492], [8.891, 4.456, 10.727], [1.343, 11.007, 2.638], [4.235, 4.855, 8.977], [6.396, 6.063, 0.045], [9.86, 11.332, 3.515], [7.713, 8.063, 9.481], [4.234, 10.385, 0.637], [5.98, 0.156, 6.771], [6.437, 2.408, 9.718], [3.167, 10.837, 8.724], [0.712, 0.69, 9.77], [0.778, 3.483, 4.072], [10.693, 7.163, 0.527], [2.308, 6.877, 4.708], [7.668, 9.295, 1.655], [10.374, 6.736, 8.541], [4.567, 8.167, 7.39], [5.138, 3.315, 6.409], [10.651, 8.162, 3.572], [11.008, 1.873, 0.93]]}}, "run_times": ["melt and quench on the learned potential PET-MAD-S 1.6 (with VASP's single points, to correct its pressure), 6 runs (96 to 103 atoms): 8,019 to 9,516 s each on 4 vCPUs (AMD EPYC).", "r²SCAN+rVV10 relaxation in VASP, 6 runs (96 to 103 atoms): 730 to 2,303 s each on 16 vCPUs (AMD EPYC, Intel Xeon).", "r²SCAN response to a field in VASP, 4 runs (103 atoms): 1,841 to 3,340 s each on 16 vCPUs (AMD EPYC).", "r²SCAN+rVV10 force constants in VASP, 4 runs (103 atoms): 529 to 945 s each on 16 vCPUs (AMD EPYC, Intel Xeon).", "r²SCAN+rVV10 elastic constants in VASP, 6 runs (96 to 103 atoms): 792 to 1,436 s each on 16 vCPUs (AMD EPYC, Intel Xeon).", "HSE06 levels in VASP, 4 runs (103 atoms): 267 to 372 s each on 16 vCPUs (AMD EPYC, Intel Xeon).", "r²SCAN optical spectrum in VASP, 4 runs (103 atoms): 509 to 988 s each on 16 vCPUs (AMD EPYC, Intel Xeon).", "r²SCAN response to a field in VASP (again, by damped steps, as the Born charges had missed their sum rule), 3 runs (103 atoms): 4,664 to 5,700 s each on 16 vCPUs (AMD EPYC)."]}